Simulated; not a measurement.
{"formula": "Tm2Fe12P7", "space_group": "P-6", "property": "magnetic ground state among collinear orders", "method": {"name": "r²SCAN", "program": "our DFT code", "known_error": "On metals of V to Ni other than oxides and halides in our tests, it told rightly whether a magnet has a net moment or is an antiferromagnet in 82 of 96, made strong magnets' net moments 14% too large on average, and gave moments to 13 of 22 that have no magnetic order. Its competing phases and elements may have used any of our builds. Put on one zero, their energies agreed within 0.13 meV per atom in nine of ten, but about one magnetic run in fifty ended in another state."}, "notes": ["The moments are spins alone, and a site's is that within a sphere whose radius is about 0.4 of its atom's shortest bond.", "A label such as Fe1 counts that element's sites, in the structure's order.", "Tm is calculated as trivalent, with its 4f electrons held in the core, so their moment and levels are left out. Its PAW file is pslibrary's, regenerated with an added f projector that was set by agreement with VASP.", "r²SCAN puts the magnetic metals Cr, Fe and Co too low in energy beside many of their compounds, so one that has been made can seem unstable, most of all where that element is among its competing phases.", "Plain r²SCAN's moments in the antiferromagnetic metals that we tested were about right where the measured ones are large, but 1 to 2 μB too high where those are about 2 μB or less. Plain r²SCAN also gives moments, small or large, to many metals that have no magnetic order."], "caution": "Some of these results are doubtful; see the notes after them.", "structure": {"cell": {"a": 9.205, "c": 3.536}, "sites": [["Tm", "1a", 0, 0, 0], ["Tm", "1d", "1/3", "2/3", 0.5], ["Fe", "3j", 0.0961, 0.3834, 0], ["Fe", "3j", 0.3942, 0.2222, 0], ["Fe", "3k", 0.0581, 0.7697, 0.5], ["Fe", "3k", 0.5406, 0.1153, 0.5], ["P", "1e", "2/3", "1/3", 0], ["P", "3j", 0.0766, 0.6202, 0], ["P", "3k", 0.2621, 0.055, 0.5]], "relaxed_in": "r²SCAN", "starting_structure": "a calculated one from the Materials Project"}, "values": {"magnetic_order_without_4f_moments": "antiferromagnetic", "kind_of_order_is_decided_in_this_method": false, "net_moment_without_4f_moments_μB_per_formula_unit": 0.0, "site_moments_without_4f_moments_μB": {"Fe1": [2.26, -2.26, 2.19, -2.19, 1.9, -1.9], "Fe2": [1.44, -1.44, 0.89, -0.89, 0.26, -0.26], "Fe3": [2.18, -2.18, 1.98, -1.98, 1.83, -1.83], "Fe4": [2.71, -2.71, 2.6, -2.6, 2.46, -2.46], "P3": [0.02, -0.02]}, "list_of_orders": [{"order": "the ground state's order (spins opposed in none of the Fe1–Fe3 pairs at 2.55 Å, none of the Fe1–Fe2 pairs at 2.58 Å, 2/3 of the Fe2–Fe3 pairs at 2.59 Å, 1/3 of the Fe2–Fe4 pairs at 2.65 Å, 1/3 at 2.69 Å and none of the Fe4–Fe4 pairs at 3.02 Å)", "energy_meV_per_magnetic_atom": -51}, {"order": "spins opposed in none of the Fe1–Fe3 pairs at 2.55 Å, all of the Fe1–Fe2 pairs at 2.58 Å, all of the Fe2–Fe3 pairs at 2.59 Å, none of the Fe2–Fe4 pairs at 2.65 Å, none at 2.69 Å and none of the Fe4–Fe4 pairs at 3.02 Å", "energy_meV_per_magnetic_atom": -39}, {"order": "spins opposed in none of the Fe1–Fe3 pairs at 2.55 Å, none of the Fe1–Fe2 pairs at 2.58 Å, 2/3 of the Fe2–Fe3 pairs at 2.59 Å, 1/3 of the Fe2–Fe4 pairs at 2.65 Å, 1/3 at 2.69 Å and 2/3 of the Fe4–Fe4 pairs at 3.02 Å", "energy_meV_per_magnetic_atom": -36}, {"order": "parallel spins on Fe1, Fe3 and Fe4 with Fe2 opposed", "energy_meV_per_magnetic_atom": 0}, {"order": "spins opposed in all of the Fe1–Fe3 pairs at 2.55 Å, none of the Fe1–Fe2 pairs at 2.58 Å, all of the Fe2–Fe3 pairs at 2.59 Å, none of the Fe2–Fe4 pairs at 2.65 Å, none at 2.69 Å and none of the Fe4–Fe4 pairs at 3.02 Å", "energy_meV_per_magnetic_atom": 23}]}, "ground_state": {"method": "r²SCAN", "program": "our DFT code", "energy_above_hull_meV_per_atom": 25}, "notes_on_the_results": {"notes": ["By their coarse meshes of k-points, the list's energies can be several meV off.", "The magnetic order is undecided, since the lowest states are too close to rank with confidence. One of them has a net moment of 2.5 μB per formula unit, and the values are for another. Spins are parallel out to 2.55 Å, and opposed in half of the Fe2–Fe3 pairs at 2.59 Å and in half of the Fe2–Fe4 pairs at 2.65 Å. That leaves out the Fe atoms with smaller moments.", "This is the lowest state found from 106 collinear starts. The list's distances and energies, per magnetic atom, are from rougher runs with fewer k-points, on one structure close to the final one. With the two compared states relaxed and with the full k-points, this state lies 40 meV per magnetic atom below the state whose large Fe spins are parallel. The list leaves out further states, from −24 up. The atoms that count as magnetic here are 11/12 of the Fe.", "In its magnetic order, a distortion strains the crystal by up to 0.4% and shifts atoms by up to 0.05 Å, which is averaged out in the structure that is given."]}}